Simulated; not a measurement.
{"formula": "MgIrTaO6", "space_group": "P4_2nm", "property": "relaxed structure and formation energy", "method": {"name": "r²SCAN", "program": "Our DFT code, and our DFT code for spin–orbit coupling, in r²SCAN's locally collinear form", "known_error": "On oxides and halides in our tests, it missed measured formation enthalpies by 0.07 eV per atom and volumes by 1% on average. Its competing phases and elements may have used any of our builds. Put on one zero, their energies agreed within 0.13 meV per atom in nine of ten, but about one magnetic run in fifty ended in another state."}, "notes": ["A learned potential took the relaxation's first steps, and DFT finished it. No distortion of lower symmetry was looked for, except any that an order of spins or orbitals brings, so the crystal may be unstable against one.", "The values with spin–orbit coupling rest on a further run, with no atom moved and the spins started along c. All the others leave it out. In our tests on six compounds, our DFT code and VASP differed by 0.01 eV per atom on average in the coupling's effect on the formation energy.", "The hull is built from a list of measured and predicted phases of these elements, in the same method. Most of those were relaxed by a learned potential and then loosely by DFT, which in a few left the potential's cell as it was.", "In our tests the cohesive energies of 22 transition metals missed by 0.4 eV per atom on average, and a compound carries its elements' errors in proportion.", "A label such as O1 counts that element's sites, in the structure's order.", "The formation energy is relative to hcp Mg, fcc Ir, bcc Ta and O₂ molecules.", "Our list of phases has no other structure of this formula, so none was compared.", "Its gap is called direct or indirect in the zone of the magnetic cell, which is twice as large as the crystal's primitive cell and folds its bands.", "The magnetic orders were compared without spin–orbit coupling, which is strong on Ir, and can change which is lowest.", "r²SCAN can choose the wrong magnetic order, or give one to a crystal that really has none."], "caution": "Some of these results are doubtful; see the notes after them.", "values": {"formation_energy_eV_per_atom": -2.17, "energy_above_hull_meV_per_atom": 75, "cohesive_energy_eV_per_atom": 5.93, "band_gap_eV": 0.43, "gap_is_direct": true, "least_direct_gap_eV": 0.43, "density_g_per_cm3": 8.22, "volume_Å3_per_atom": 11.08, "magnetic_order": "antiferromagnetic", "kind_of_order_is_decided_in_this_method": true, "net_moment_μB_per_formula_unit": 0.0, "formation_energy_with_spin_orbit_eV_per_atom": -2.185, "band_gap_with_spin_orbit_eV": 0.45, "dimensions_of_bonding": 3, "is_polar": true, "nearest_neighbours_Å": {"Ir–O": 1.92, "Ta–O": 1.98, "Mg–O": 2.03}, "neighbours": {"Mg": "6 O (2 at 2.03, 2 at 2.06 and 2 at 2.12 Å) [MgO₆ octahedron, angles 79 to 101°]", "Ir": "6 O (2 at 1.92, 2 at 1.97 and 2 at 1.99 Å) [IrO₆ octahedron, angles 78 to 99°]", "Ta": "6 O (4 at 1.98 and 2 at 2.01 Å) [TaO₆ octahedron, angles 79 to 98°]", "O1": "1 Ta at 1.98 Å, 1 Ir at 1.99 Å and 1 Mg at 2.03 Å", "O2": "1 Ir at 1.97 Å, 1 Ta at 1.98 Å and 1 Mg at 2.06 Å", "O3": "1 Ir at 1.92 Å, 1 Ta at 2.01 Å and 1 Mg at 2.12 Å"}, "shortest_distances_of_other_pairs_Å": {"Mg–Ir": 3.07, "Ir–Ta": 3.08, "Mg–Ta": 3.11}, "lowest_mixture_of_other_formulas": [{"formula": "MgIr2O6", "space_group": "P4_2/mnm", "share_of_atoms": 0.5, "formation_energy_eV_per_atom": -1.348, "structure_is_by_analogy": true}, {"formula": "MgTa2O6", "space_group": "Pbcn", "share_of_atoms": 0.5, "formation_energy_eV_per_atom": -3.141, "structure_is_by_analogy": true}], "energy_above_that_mixture_meV_per_atom": 75}, "structure": {"cell": {"a": 4.644, "c": 9.248}, "sites": [["Mg", "2a", 0, 0, 0], ["Ir", "2a", 0, 0, 0.3314], ["Ta", "2a", 0, 0, 0.6642], ["O", "4c", 0.1906, 0.1906, 0.499], ["O", "4c", 0.1993, 0.1993, 0.1725], ["O", "4c", 0.2078, 0.2078, 0.8239]], "relaxed_in": "r²SCAN", "before_relaxation": {"source": "a calculated one from the Alexandria database", "space_group": "P4_2nm", "cell": {"a": 4.718, "c": 9.262}, "sites": [["Mg", "2a", 0, 0, 0], ["Ir", "2a", 0, 0, 0.3307], ["Ta", "2a", 0, 0, 0.665], ["O", "4c", 0.1915, 0.1915, 0.4982], ["O", "4c", 0.2012, 0.2012, 0.1748], ["O", "4c", 0.207, 0.207, 0.8229]]}}, "notes_on_the_results": {"notes": ["Through its 6 O, Mg shares edges with 1 Ir and 1 Ta, and corners with 4 Ir and 4 Ta. Through its 6 O, Ir shares edges with 1 Mg and 1 Ta, and corners with 4 Mg and 4 Ta. Through its 6 O, Ta shares edges with 1 Mg and 1 Ir, and corners with 4 Mg and 4 Ir.", "The MgTa₂O₆ in the mixture lies 6 meV per atom below a measured form, which is in space group P4_2/mnm (COD 2002433).", "Spin–orbit coupling changes the gap by at most a third, and on average narrows the direct gaps by under a third of the least one, so the bands are taken not to be inverted by it.", "Without a U, the gap in r²SCAN of a compound with moments on an open d shell can be several times too narrow.", "By the formula's charges, its Ir has four 5d electrons, and in an octahedron spin–orbit coupling usually leaves such an ion with no moment (J = 0). So the real crystal may well have no moments on Ir, and no order of them. In our tests K₂OsBr₆ and Ba₂YIrO₆ kept their moments even with the coupling, though both are really non-magnetic (Warzanowski et al., doi:10.1103/PhysRevB.108.125120, 2023; and Hammerath et al., arXiv:1707.06027, 2017).", "The two runs' gaps are 0.45 eV with the coupling and 0.45 eV without it. The gap with the coupling is given as it stands, so its difference from the ground state's own gap includes the change of PAW data.", "With spin–orbit coupling, Ir's spin density can point many ways within each atom, and r²SCAN has no unique form for that. The run with it takes the locally collinear form, which follows the spin's direction at each point. The gap and Ir's spin can depend strongly on that choice, and on the code. The projected form, which is our DFT code's default and takes only the spin along one axis, tends to give narrower gaps, and the multicollinear form wider ones. None is known to be the most accurate. We haven't tested this form's energies or densities of states against another code."]}, "run_times": {"relaxation_and_ground_state": ["The learned potential PET-MAD, first guess at the structure, which DFT may not use (18 atoms): 14 s on 4 vCPUs (AMD EPYC).", "Our DFT code, r²SCAN single point, 7 runs (18 atoms): from 13 s (100 k-points, light settings) to 35 s (192 k-points, spin-polarised) on 4 vCPUs (AMD EPYC), summing to 2.6 min.", "Our DFT code, r²SCAN single point, 8 runs (spin-polarised): from 13 s (18 atoms, 256 k-points) to 28 s (36 atoms, 64 k-points, light settings) on 16 vCPUs (AMD EPYC), summing to 2.6 min.", "Our DFT code, r²SCAN relaxation, 3 runs (spin-polarised): from 21 s (18 atoms, 100 k-points, 7 steps) to 39 s (36 atoms, 64 k-points, 6 steps) on 16 vCPUs (AMD EPYC), summing to 82 s.", "Our DFT code, r²SCAN single point with band energies, 3 runs (36 atoms, 100 k-points, spin-polarised): from 21 s (bands at 7 k-points) to 39 s (bands at 35 k-points) on 16 vCPUs (AMD EPYC), summing to 87 s.", "Our DFT code, r²SCAN single point with band energies (36 atoms, 32 k-points, bands at 13 k-points, spin-polarised): 14 s on 16 vCPUs (Intel Xeon).", "Our DFT code, r²SCAN+SOC single point with band energies (36 atoms, 32 k-points, bands at 13 k-points, with a search for the band edges over many further k-points): 3.2 min on 16 vCPUs (Intel Xeon).", "Together these used 2.5 vCPU-hours."]}}